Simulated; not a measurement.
{"formula": "SmIrIn2", "space_group": "Cmcm", "property": "phonon-limited electrical resistivity", "method": {"name": "Harmonic phonons and their coupling to the electrons by linear response in r²SCAN, without spin–orbit coupling, and then the Boltzmann equation, whose result our own script scales to the converged plasma energy", "program": "our DFT code", "known_error": "In our tests it gave 0.35 to 1.6 times the measured resistivities of 37 compounds, and typically 0.85 times, but no crystal in those tests has 4f moments."}, "notes": ["The mesh of phonons stands for a supercell 13 Å wide. The electrons' smearing of 0.4 eV, with which the phonons were calculated, can hide a weak charge-density wave. For the sums over the Fermi surface, the phonons and their coupling were interpolated onto a much denser mesh.", "The resistivity that is given without an axis is the inverse of the conductivity's mean over directions, the mean free path is a mean too, and the plasma energy a root mean square.", "The 4f moments of Sm, which would scatter the carriers too, are left out. Spin–orbit coupling is left out, which may matter with Ir.", "In our tests on 20 superconductors, λ in r²SCAN was typically 1.5 times the value inferred from experiment.", "The remaining notes are on the crystal's structure and ground state.", "Sm is calculated as trivalent, with its 4f electrons held in the core, so their moment and levels are left out. Its PAW file is pslibrary's, regenerated with an added f projector that was set by agreement with VASP.", "The ground state's values with spin–orbit coupling are our DFT code's without it, plus the changes that VASP finds in r²SCAN, since our DFT code can't add it with our PAW files that hold 4f electrons in the core."], "caution": "Some of these results are doubtful; see the notes after them.", "values": {"resistivity_300K_microohm_cm": 35, "resistivity_by_axis_300K_microohm_cm": {"a": 34, "b": 45, "c": 30}, "resistivity_rise_300K_percent_per_K": 0.34, "resistivity_77K_microohm_cm": 7.3, "resistivity_of_8nm_wire_along_best_of_three_axes_300K_microohm_cm": 43, "current_weighted_mean_free_path_300K_nm": 4.8, "drude_lifetime_300K_fs": 8.3, "electronic_thermal_conductivity_by_wiedemann_franz_300K_W_per_m_K": 21, "plasma_energy_eV": 4.1, "plasma_energy_by_axis_eV": {"a": 4.1, "b": 3.7, "c": 4.5}, "root_mean_square_fermi_speed_1e6_m_per_s": 0.51, "states_of_both_spins_at_fermi_level_per_eV_per_atom": 0.57, "electron_phonon_coupling_lambda": 0.49, "transport_electron_phonon_coupling": 0.5, "phonon_energy_below_which_half_of_the_transport_coupling_lies_meV": 9.4, "phonon_energy_below_which_half_of_the_resistivity_at_77K_lies_meV": 9.1}, "structure": {"cell": {"a": 4.361, "b": 10.303, "c": 7.958}, "sites": [["Sm", "4c", 0, 0.0701, 0.25], ["Ir", "4c", 0, 0.7806, 0.25], ["In", "8f", 0, 0.3552, 0.0513]], "relaxed_in": "r²SCAN", "starting_structure": "a calculated one from the Materials Project"}, "ground_state": {"method": "r²SCAN", "program": "our DFT code", "energy_above_hull_meV_per_atom": 0, "magnetic_order_without_4f_moments": "none"}, "notes_on_the_results": {"notes": ["In μΩ cm, the resistivity is 1207 times the transport coupling, λ_tr, over the square of the plasma energy in eV, times 0.98 for how fully 300 K excites the phonons, and times 1.00 for the rest: the current favours the states that scatter least, and the bands change within kT of the Fermi level. The rise with temperature and the value at 77 K are by Ziman's formula, which at 77 K lay 10 to 80% above the full Boltzmann equation in our tests.", "The wire is a square one along c, the best of three directions at right angles, whose walls scatter every electron diffusely. Wires in other directions may differ: in our two tests on cubic metals, they gave up to 7% more in NiAl, and about twice as much in ReO₃.", "The mean free path isn't scaled to the converged plasma energy, and its convergence with the mesh for the Fermi surface wasn't checked. With an eighth of the points on the mesh for the Fermi surface, the resistivity comes out within 1%, and the wire's differs by under 1%. The full mesh's density of states is within 3% of the converged one. The phonons' own mesh wasn't refined. At q = (0, 0, 0.5), q = (0, 1, 0.5) and q = (0.5, 0.5, 0) in the reciprocal axes of the cell that is given, where a distortion would double the primitive cell, the phonons are merely interpolated, so an instability there could be missed."]}, "run_times": {"this_property": ["Our DFT code, r²SCAN single point, 2 runs (8 atoms): 7 s (72 k-points) and 23 s (540 k-points) on 4 vCPUs (AMD EPYC).", "Our DFT code, r²SCAN relaxation (8 atoms, 240 k-points, 2 steps): 8 s on 16 vCPUs (AMD EPYC).", "Our DFT code, r²SCAN DFPT electron–phonon coupling with its ground state, Boltzmann resistivity and Eliashberg equations (8 atoms, 324 k-points, 12-point q-mesh, 6,144-point fine k- and q-mesh): 93 min on 60 vCPUs (Intel Xeon).", "Together these used 94 vCPU-hours."]}}